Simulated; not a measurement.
{"formula": "BaCo3(CO3)4", "space_group": "R3", "property": "Bader charges", "method": {"name": "r²SCAN+U (U = 2.3 eV on Co), with Bader's analysis of the density", "program": "our DFT code", "known_error": "In our tests on over 100 crystals, our DFT code's and VASP's mean charges of an element differed by 0.01 e in the median, and by about 0.3 e at most, in perchlorates, where our DFT code's match a calculation with all the electrons."}, "notes": ["A Bader charge is not an oxidation state: in a salt it's usually smaller, and in an alloy it also counts how the atoms share the space.", "Our own script averages the atoms' charges, and gives any maximum of the density on a bond between two like atoms of a non-metal or metalloid to those atoms.", "The remaining notes are on the crystal's structure and ground state.", "In our tests on oxides, the gap in r²SCAN with a U missed measured ones by 0.5 eV on average, and was about as often too wide as too narrow.", "r²SCAN+U can choose the wrong magnetic order, or give one to a crystal that really has none.", "With a U, an order of the d orbitals can distort a crystal far more than it really does."], "caution": "The crystal's structure or ground state is in some doubt; see the notes after the results.", "structure": {"cell": {"a": 9.68, "c": 8.149}, "sites": [["Ba", "3a", 0, 0, 0], ["Co", "9b", 0.0035, 0.5499, 0.0157], ["C", "3a", 0, 0, 0.5201], ["C", "9b", 0.1193, 0.3385, 0.8503], ["O", "9b", 0.0005, 0.8667, 0.5204], ["O", "9b", 0.0043, 0.5874, 0.5195], ["O", "9b", 0.0094, 0.2044, 0.2144], ["O", "9b", 0.1206, 0.4421, 0.4848]], "relaxed_in": "r²SCAN+U (U = 2.3 eV on Co)", "starting_structure": "a calculated one from the Alexandria database"}, "values": {"mean_charges_e": {"Ba": 1.66, "Co": 1.51, "C": 2.36, "O": -1.3}, "mean_basin_volumes_Å3": {"Ba": 21.6, "Co": 9.5, "C": 3.1, "O": 13.2}}, "ground_state": {"method": "r²SCAN+U", "program": "our DFT code", "energy_above_hull_meV_per_atom": 58, "magnetic_order": "antiferromagnetic"}, "notes_on_the_results": {"notes": ["The remaining notes are on the crystal's structure and ground state.", "The crystal's relaxation began in space group R32 with 20 atoms in the primitive cell, and didn't keep that symmetry."]}, "run_times": {"this_property": ["Our DFT code, r²SCAN+U single point with Bader charges (40 atoms, 88 k-points, spin-polarised): 2.2 min on 16 vCPUs (AMD EPYC)."]}}